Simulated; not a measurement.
{"formula": "AlSb", "space_group": "F-43m", "property": "the elastic constants, and the bulk, shear and Young's moduli", "method": {"name": "small strains, starting from the crystal as relaxed in PBE+D3", "program": "our DFT code", "run_in": "PBE+D3", "as_run": ["Our DFT code strained the relaxed crystal, in PBE+D3."], "in_general": "The cell is strained slightly along each independent direction, its atoms are relaxed, and the elastic constants are read from the stresses, in the ground state's own method and magnetic order. The moduli are Hill's means for a dense polycrystal at 0 K. They say how a perfect crystal gives at first, and nothing of when it yields or breaks. Our DFT code, VASP or ABINIT gives the forces and stresses, and our own scripts fit the constants to them. Outside our DFT code they also relax the atoms, and they correct VASP's stress for its cutoff."}, "notes": ["Our DFT code strained the relaxed crystal, in PBE+D3."], "structure": {"cell": {"a": 6.15}, "sites": [["Al", "4a", 0, 0, 0], ["Sb", "4c", 0.25, 0.25, 0.25]], "relaxed_in": "PBE+D3", "starting_structure": "a measured one from the Crystallography Open Database"}, "values": {"bulk_modulus_in_GPa": 54, "shear_modulus_in_GPa": 30, "Young's_modulus_in_GPa": 75}, "notes_on_the_results": {"notes": ["Elastic constants in GPa (atoms relaxed under strains of about 1%): C₁₁ = 81.3, C₁₂ = 40.8, C₄₄ = 38.0.", "A polycrystal, by Hill's mean: bulk modulus 54.3 GPa, shear modulus 29.5 GPa, Young's modulus 75.0 GPa, Poisson's ratio 0.27."]}, "run_times": {"this_calculation": ["Our DFT code, PBE+D3 relaxation in a fixed cell for the elastic constants, 2 runs (2 atoms, 7×7×7 k-mesh, 3 steps): 3 to 4 s each on 4 vCPUs (Intel Xeon)."]}}